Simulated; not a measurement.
{"formula": "ScFe2B6", "space_group": "Immm", "property": "magnetic ground state among collinear orders", "method": {"name": "r²SCAN", "program": "dft", "known_error": "On metals of V to Ni other than oxides and halides in our tests, it told rightly whether a magnet has a net moment or is an antiferromagnet in 82 of 96, made strong magnets' net moments 14% too large on average, and gave moments to 13 of 22 that have no magnetic order. Its competing phases and elements may have used any of our builds. Put on one zero, their energies agreed within 0.13 meV per atom in nine of ten, but about one magnetic run in fifty ended in another state."}, "notes": ["The moments are spins alone, and a site's is that within a sphere whose radius is about 0.4 of its atom's shortest bond.", "r²SCAN puts the magnetic metals Cr, Fe and Co too low in energy beside many of their compounds, so one that has been made can seem unstable, most of all where that element is among its competing phases.", "Plain r²SCAN's moments in the antiferromagnetic metals that we tested were about right where the measured ones are large, but 1 to 2 μB too high where those are about 2 μB or less. Plain r²SCAN also gives moments, small or large, to many metals that have no magnetic order."], "caution": "Some of these results are doubtful; see the notes after them.", "structure": {"cell": {"a": 3.022, "b": 6.098, "c": 8.266}, "sites": [["Sc", "2a", 0, 0, 0], ["Fe", "4j", 0.5, 0, 0.346], ["B", "4h", 0, 0.1518, 0.5], ["B", "8l", 0, 0.2437, 0.3069]], "relaxed_in": "r²SCAN", "starting_structure": "a calculated one from the Alexandria database"}, "values": {"magnetic_order": "antiferromagnetic", "kind_of_order_is_decided_in_this_method": true, "net_moment_μB_per_formula_unit": 0.0, "site_moments_μB": {"Fe": [1.33, -1.33]}, "list_of_orders": [{"order": "the ground state's order (spins opposed in none of the Fe–Fe pairs at 2.54 Å, none at 3.01 Å, half at 3.76 Å and all at 5.78 Å)", "energy_meV_per_magnetic_atom": -15.5}, {"order": "spins opposed in none of the Fe–Fe pairs at 2.54 Å, none at 3.01 Å, all at 3.76 Å and none at 5.78 Å", "energy_meV_per_magnetic_atom": -0.9}, {"order": "parallel spins", "energy_meV_per_magnetic_atom": 0}, {"order": "spins opposed in none of the Fe–Fe pairs at 2.54 Å, all at 3.01 Å, half at 3.76 Å and all at 5.78 Å", "energy_meV_per_magnetic_atom": 24}, {"order": "spins opposed in all of the Fe–Fe pairs at 2.54 Å, none at 3.01 Å, all at 3.76 Å and all at 5.78 Å", "energy_meV_per_magnetic_atom": 29}]}, "ground_state": {"method": "r²SCAN", "program": "dft", "energy_above_hull_meV_per_atom": 73}, "notes_on_the_results": {"notes": ["By their coarse meshes of k-points, the list's energies can be several meV off.", "Spins are parallel out to 3.02 Å, and opposed in half of the Fe–Fe pairs at 3.75 Å and in none at 3.95 Å. The spins form (011) layers 1.5 to 3.4 Å apart, two up and two down.", "This is the lowest state found from 16 collinear starts. The list's distances and energies, per Fe, are from rougher runs with fewer k-points, on the structure relaxed from parallel spins. With the two compared states relaxed and with the full k-points, this state lies 21 meV per Fe below parallel spins. The list leaves out further states, from +35 up."]}}